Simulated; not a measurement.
{"title": "CF₃I breaking its C–I bond, on bare β-Si₃N₄(10-10)", "sort": "an etchant's dissociation", "process": "chemical etching, by neutral molecules or atoms in a vacuum, with no ions, light or solvent", "equation": "the surface + CF₃I(g) → CF₃ (on 1 N) + I (on 1 Si), with the surface's N44–Si80 parted", "notation": "A star marks an atom that is bound to the rest of the solid, a dot a dangling bond, and (g) one molecule or atom in the gas.", "surface": "bare β-Si₃N₄(10-10).", "molecules": ["CF₃I, trifluoroiodomethane"], "series": [{"series": "A molecule breaks one of its bonds on a bare surface (the surface: bare β-Si₃N₄(10-10))", "what_changes": "the etchant", "here": "CF₃I"}, {"series": "A molecule breaks one of its bonds on a bare surface (the etchant: CF₃I)", "what_changes": "the surface and its site", "here": "bare β-Si₃N₄(10-10)"}], "method": {"slab": "The slab was cut from the bulk crystal, with six planes of Si. Its lowest layers are held at the bulk's places, and their cut bonds are capped with H. Its top was annealed with the learned potential PET-MAD-S 1.6, and r²SCAN+rVV10 then chose among several forms. For this record DFT relaxed all but the 48 held atoms of the slab's 96 (Si₃₆N₄₈H₁₂), in a periodic cell of 11.56 by 11.56 Å at 98° (1.32 nm²) that is 22.5 Å high. The cell's sides and the held atoms' places were set beforehand, with our DFT code, another plane-wave PAW code.", "dft": "Plane-wave PAW DFT in VASP 6.6.1, with a cutoff of 500 eV, the Γ point alone, Gaussian smearing of 0.01 eV and a dipole correction. Each gas is one molecule in a box, at the same cutoff. The PAW datasets are VASP's C_GW_new, F_GW_new, H_GW, I, N_GW_new and Si, whose projectors are applied in real space on slabs. Structures were converged on r²SCAN+rVV10's own forces, to 0.03 eV/Å unless a doubt says otherwise, by our optimiser, in which a learned potential only chooses the next point. Each energy is then a single point from a fresh start, with its total moment held at a whole number. Where a closed shell on a slab had orbitals that polarise easily, or a narrow gap, a start with opposed moments was tried too, and a triplet if that won, if the gap was narrow or, in r²SCAN+rVV10, if one atom had filled and empty levels close together. A molecule with a small gap was tried at other total moments. Other methods began from r²SCAN+rVV10's moments, and on a slab kept an open shell's total. The lowest state is given, and that search can miss a lower one. The values in HSE06-D3(BJ), rev-vdW-DF2 and RPBE are such single points on r²SCAN+rVV10's structures, and not those methods' own minima or saddles. RPBE has no dispersion term, so can put a state that dispersion binds, as it does a large adsorbed molecule, far too high. Short launches in RPBE start each run, seed its spins, and print the charges of r²SCAN+rVV10's orbitals, which they then hold still. Their energies and forces, of which VASP can warn, aren't used. HSE06's exact exchange is on VASP's coarser grid (PRECFOCK = Fast), which by an estimate puts about 1% of such cases off by 0.02 to 0.05 eV, or over 10% of a small value.", "search": "Paths were searched with the potential PET-MAD (PET-MAD-S 1.6, learned from r²SCAN without spin), with D3(BJ) added. From 4 choices of reacting atoms it relaxed 305 poses with the bonds half made, tried to climb from 26 of them to saddles, and drove the bonds from 30 other starts, and found 27 paths, repeats included. A path, or another reaction altogether, may exist. Beside those counts, a second search from 32 new starts, with another learned potential, offered DFT no further path.", "zero_point_terms": "They are harmonic, from the vibrations of 12 atoms at and around the reacting bonds, with all the others held. DFT's are from central differences of 0.03 Å, which soften the turning of an X–H, so that a free H₂'s or HF's reads up to about 200i cm⁻¹. "}, "known_errors": ["This sort of step hasn't been checked against measurements. Where 17 saddles from the same search were set against experiments, mostly for small molecules on silicon and metals, r²SCAN+rVV10's energy from the gas was off by 0.38 eV on average (70% of their mean size), and too low in 16. These checks, and any counts of repeated searches, are from calculations in our DFT code, another code. The quickest 26 of 28 steps that were searched afresh in both codes had the same sort of outcome, though in one a search found only a part of the path. Their r²SCAN+rVV10 barriers and other energies differed by a mean 0.018 eV (under 2%), and by at most 0.05 eV but for two reaction energies (0.13 and 0.28 eV), whose searches probably found different products. The other 2 weren't compared.", "In a random 44 steps with a whole barrier, a harder search from another seed moved that by a mean 0.04 eV (3%), and lowered no highest saddle by over 0.05 eV, but in two it found only a barrier 0.3 or 0.5 eV (5 or 48%) higher. Of eight with a partial or stray path, it lowered one by 1.05 eV (75% of those barriers' mean). Of 11 with no barrier, it gave a saddle in one. ", "Energies are electronic ones, extrapolated to no smearing, with no zero-point, thermal or entropy terms and no spin–orbit coupling. They hold for this slab and coverage, and the slab's size wasn't varied for this case."], "doubts": ["Some of these results are doubtful; see the notes after them."], "reacting_bonds": {"mechanism_searched": "One C–I bond parts. The halves were drawn towards open atoms of the surface, but are free to end anywhere, or to part further.", "where_the_product's_search_began": "with I drawn to Si and C to N", "bonds_to_break": ["I101–C97"], "pairs_that_the_search_drew_together": ["Si79–I101", "N73–C97"]}, "outcome": "No path for this step was found, so the barrier is unknown. The search ended thus: “The search hadn't ended after 186 DFT calculations.” The product is the lowest that a separate search with the potential found, relaxed by DFT.", "values": [{"quantity": "barrier", "definition": "No path was found.", "eV": null}, {"quantity": "adsorption energy", "definition": "The energy of the adsorbed complex less that of the reactants apart. It's negative where the gas binds, before it reacts. Only places near the reacting sites were searched.", "eV": {"r²SCAN+rVV10": -0.81, "HSE06-D3(BJ)": -0.86, "rev-vdW-DF2": -0.77, "RPBE": -0.17}, "agreement": "The slab's 3 methods with dispersion agree on the sign, and span 0.09 eV, or 11% of r²SCAN+rVV10's value. RPBE, without dispersion, has the same sign as r²SCAN+rVV10.", "zero_point_term_to_add_eV": {"r²SCAN+rVV10": 0.02}}, {"quantity": "reaction energy", "definition": "The energy of the surface after the step less that of the reactants apart. It's negative where the step releases energy.", "eV": {"r²SCAN+rVV10": -4.39, "HSE06-D3(BJ)": -4.45, "rev-vdW-DF2": -4.05, "RPBE": -3.05}, "agreement": "The slab's 3 methods with dispersion agree on the sign, and span 0.40 eV, or 9% of r²SCAN+rVV10's value. RPBE, without dispersion, has the same sign as r²SCAN+rVV10.", "zero_point_term_to_add_eV": {"r²SCAN+rVV10": 0.07}}], "states": {"about": "All of these are r²SCAN+rVV10's, unless a key names another method. An atom's number is its place in the cell, and a bonded neighbour is any atom within about 1.3 times the sum of the covalent radii, which at a saddle can be a mere contact. Energies count from the surface before the step, with any arriving gas far away. A slab's gap and edges are those of the whole thin slab at its k-points, surface states and underside included, so they aren't the material's own. Where a molecule has no bound empty level, its LUMO is a state of its box. The dipole is the whole cell's, and is positive where its positive end is on top. Bader's charges are from VASP's smooth valence density, in basins that critic2 found, and in tests lay up to 0.23 e from those of our DFT code (about 6% of Si's, and 10% of H's). ", "in_order": [{"state": "the surface before the step", "is": "a minimum", "bonded_neighbours_Å": {"N73": "Si49 1.61, Si55 1.62", "Si79": "N65 1.63, N69 1.65, N67 1.65"}, "bader_charges_e": {"N73": -2.18, "Si79": 2.99}, "gap_eV": {"r²SCAN+rVV10": 1.86, "HSE06-D3(BJ)": 2.73}, "band_edges_from_the_vacuum_eV": {"r²SCAN+rVV10": {"highest_filled": -5.13, "lowest_empty": -3.27}, "HSE06-D3(BJ)": {"highest_filled": -5.69, "lowest_empty": -2.96}}, "dipole_e_Å": -0.93}, {"state": "the arriving gas", "is": "a molecule of CIF₃", "lengths_Å": {"I101–C97": 2.16}, "bonded_neighbours_Å": {"C97": "F99 1.33, F100 1.33, F98 1.33, I101 2.16", "I101": "C97 2.16"}, "bader_charges_e": {"C97": 1.85, "I101": 0.13}, "homo_lumo_gap_eV": {"r²SCAN+rVV10": 4.69, "HSE06-D3(BJ)": 5.58}}, {"state": "the adsorbed complex", "is": "a minimum off the path, the lowest that was found with the gas whole, which may lie at another site", "energy_eV": -0.81, "lengths_Å": {"I101–C97": 2.24, "I101–Si79": 2.74, "I101–N69": 3.43}, "bonded_neighbours_Å": {"N69": "Si79 1.67, Si81 1.69, Si51 1.79", "Si79": "N65 1.65, N69 1.67, N67 1.67, I101 2.74", "C97": "F98 1.30, F99 1.31, F100 1.32, I101 2.24", "I101": "C97 2.24, Si79 2.74"}, "bader_charges_e": {"N69": -2.3, "Si79": 2.94, "C97": 2.0, "I101": 0.08, "sum over the atoms from the gas": 0.14}, "gap_eV": {"r²SCAN+rVV10": 0.45, "HSE06-D3(BJ)": 1.37}, "dipole_e_Å": -0.21}, {"state": "the surface after the step", "is": "a minimum", "energy_eV": -4.39, "lengths_Å": {"I101–C97": 4.42, "Si79–I101": 2.43, "N73–C97": 1.41}, "bonded_neighbours_Å": {"N73": "C97 1.41, Si55 1.72, Si49 1.74", "Si79": "N65 1.70, N69 1.71, N67 1.76, I101 2.43", "C97": "F98 1.34, F100 1.34, F99 1.36, N73 1.41", "I101": "Si79 2.43"}, "bader_charges_e": {"N73": -1.88, "Si79": 2.9, "C97": 2.29, "I101": -0.56, "sum over the atoms from the gas": -0.28}, "gap_eV": {"r²SCAN+rVV10": 2.12, "HSE06-D3(BJ)": 3.01}, "band_edges_from_the_vacuum_eV": {"r²SCAN+rVV10": {"highest_filled": -5.36, "lowest_empty": -3.24}, "HSE06-D3(BJ)": {"highest_filled": -5.95, "lowest_empty": -2.95}}, "dipole_e_Å": -0.94, "other_bonds_since_the_reactants": "N44–Si80 parted"}]}, "structures": {"about": "Positions in Å of the reacting groups and the atoms that hold them, with the vacuum along +z. The minima and saddles are r²SCAN+rVV10's. The slab is periodic in its plane, so two bonded atoms may be printed a cell apart.", "the surface before the step": "Si49 4.00 10.17 11.40; Si55 5.81 12.21 11.65; N65 0.35 8.13 12.01; N67 3.02 9.00 12.36; N69 0.87 10.89 12.36; N73 4.88 11.11 12.38; Si79 1.41 9.33 12.30", "the surface after the step": "Si49 3.92 10.03 11.30; Si55 5.84 12.25 11.64; N65 0.36 8.14 12.00; N67 3.00 8.98 12.36; N69 0.87 10.84 12.35; N73 4.83 11.06 12.37; Si79 1.32 9.26 12.83; C97 4.76 10.98 13.77; F98 5.15 9.81 14.28; F99 5.56 11.94 14.31; F100 3.53 11.19 14.27; I101 1.14 8.90 15.23"}, "notes_on_the_results": {"doubts": ["This is the cleaved face, on which half of the threefold Si atoms have sunk towards a fourth N. It has states in the gap.", "By the surface after the step, N44–Si80 parted too. The search didn't ask for that, and the energies include it."]}, "run_times": ["search for the step's paths with the learned potential PET-MAD and D3(BJ), 2 runs (101 atoms): 2,464 to 3,229 s each on 16 vCPUs (AMD EPYC).", "starts for a second search with the learned potential PET-MAD and D3(BJ), 2 runs (101 atoms): 176 to 285 s each on 8 vCPUs (AMD EPYC, Intel Xeon).", "searches for saddles and their ends with a learned potential, and not DFT, 2 runs (101 atoms): 36 to 169 s each on one shared H100.", "r²SCAN+rVV10 relaxation in VASP, with the learned potential PET-MAD choosing the steps, 8 runs (96 to 101 atoms): 232 to 900 s each on 32 vCPUs (AMD EPYC, Intel Xeon).", "r²SCAN+rVV10 single point in VASP, after a rough start in RPBE, 8 runs (96 to 101 atoms): 196 to 389 s each on 32 vCPUs (AMD EPYC, Intel Xeon).", "r²SCAN+rVV10 relaxation of a molecule in VASP, with the learned potential PET-MAD choosing the steps (5 atoms): 181 s on 8 vCPUs (AMD EPYC).", "r²SCAN+rVV10 single point of a molecule in VASP, after a rough start in RPBE (5 atoms): 87 s on 8 vCPUs (Intel Xeon).", "r²SCAN+rVV10 search for saddles and their ends in VASP, with the learned potential PET-MAD choosing the steps, 2 runs (101 atoms): 86,614 to 88,756 s each on 32 vCPUs (AMD EPYC, Intel Xeon).", "search for the lowest product with the learned potential PET-MAD and D3(BJ) (101 atoms): 332 s on 16 vCPUs (AMD EPYC).", "rev-vdW-DF2 single point of a molecule in VASP, after a rough start in RPBE (5 atoms): 42 s on 8 vCPUs (AMD EPYC).", "RPBE single point of a molecule in VASP, after a rough start in RPBE (5 atoms): 22 s on 8 vCPUs (AMD EPYC).", "HSE06-D3(BJ) single point of a molecule in VASP, after a rough start in RPBE (5 atoms): 36 s on 8 vCPUs (AMD EPYC).", "rev-vdW-DF2 single point in VASP, after a rough start in RPBE, 4 runs (96 to 101 atoms): 163 to 1,973 s each on 16 vCPUs (AMD EPYC, Intel Xeon).", "RPBE single point in VASP, after a rough start in RPBE, 4 runs (96 to 101 atoms): 97 to 1,101 s each on 16 vCPUs (AMD EPYC, Intel Xeon).", "HSE06-D3(BJ) single point in VASP, after a rough start in RPBE, 4 runs (96 to 101 atoms): 209 to 287 s each on 32 vCPUs (AMD EPYC, Intel Xeon).", "r²SCAN+rVV10 force constants by finite differences in VASP, 4 runs (96 to 101 atoms): 2,047 to 3,387 s each on 32 vCPUs (AMD EPYC, Intel Xeon).", "r²SCAN+rVV10 force constants by finite differences in VASP (5 atoms): 777 s on 8 vCPUs (AMD EPYC)."]}